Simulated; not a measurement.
{"formula": "La2Zn6Ge3", "space_group": "P-62m", "property": "dilute substitutional solute", "of": {"solute": "In"}, "method": {"name": "r²SCAN supercell, relaxed in a fixed cell and corrected for its strain", "program": "dft", "known_error": "In pure non-magnetic metals, plain r²SCAN missed 22 measured heats of solution by 0.13 eV on average and up to 0.5, 32 changes of volume by 0.6 Å³ and up to 3.8, with transition metals' the worst, and 18 bindings with a vacancy by 0.07 eV and up to 0.2, and all three heats at saturation were 0.3 to 0.7 eV too high; no compound was checked."}, "notes": ["One atom of In took the place of one of Ge or Zn or La in a supercell of 66 atoms that repeats every 11.3 Å, and the atoms were relaxed in the fixed cell. Each of four unlike sites was calculated.", "An element's sites are numbered in the order in which the structure lists them."], "structure": {"cell": {"a": 7.673, "c": 4.136}, "sites": [["La", "2c", "1/3", "2/3", 0], ["Zn", "3f", 0.1873, 0, 0], ["Zn", "3g", 0.7111, 0, 0.5], ["Ge", "3g", 0.377, 0, 0.5]], "relaxed_in": "r²SCAN", "starting_structure": "a measured one from the Crystallography Open Database"}, "values": {"replaces": "Ge", "heat_of_solution_from_its_element_eV": 0.43, "chemical_potential_of_the_replaced_atom_for_that_heat_from_its_element_eV": -0.32, "replaces_at_saturation": "Zn", "site_at_saturation": ["Zn", "3g", 0.7111, 0, 0.5], "heat_of_solution_at_saturation_eV": 0.47, "change_of_volume_Å3_per_solute_atom": 10.4}, "ground_state": {"method": "r²SCAN", "program": "dft", "energy_above_hull_meV_per_atom": 0, "magnetic_order": "none"}, "notes_on_the_results": {"notes": ["Its heat of solution on Ge is 0.43 eV, counted from tetragonal In (space group I4/mmm). That is for the growth of the host that favours the solute most, with a chemical potential, counted from the element at 0 K, of −0.32 eV for Ge, in equilibrium with solid LaZn₃Ge from Alexandria. The heat would be 0.44 eV on Zn2, 0.57 eV on Zn1 and 1.20 eV on La, in the growth that favours each. So those differences needn't be site preferences. The In prefers the site of Ge to that of Zn2 by 0.05 eV where the host is grown poorest in Ge, the site of Zn2 to that of Ge by 0.26 eV where it is poorest in Zn, and the site of Zn2 to that of Ge by 0.22 eV where it is poorest in La. At saturation the heat on Zn2 is 0.47 eV, with chemical potentials, counted from the elements at 0 K, of −0.04 eV for In and −0.16 eV for Zn, in equilibrium with solid La₂Zn₃Ge₆ from the Materials Project, solid LaIn₆ (structure by analogy) and solid La₃Zn₄Ge₄ from OQMD. That heat depends on how stable solid LaIn₆ and solid La₃Zn₄Ge₄ really are, for which only a predicted structure was used. The higher the heat at saturation, the less dissolves.", "With the In on Ge, relaxing moves the nearest atoms: 5 Zn by 0.06 Å outwards on average. The In stays on the site, and as nearest neighbours has 5 Zn at 2.60 to 2.66 Å. By the cell's stress and the host's bulk modulus, each atom of In would swell the crystal by 10.4 Å³, or 54% of a mean atom's volume. For the fixed cell's strain, 0.01 eV has been taken off its energy there. This state has no moments, and no run started with one on the solute.", "On Zn2 the In would change the volume by +9.3 Å³, and has 3 Ge at 2.70 to 2.74 Å and 4 Zn at 2.89 Å. On Zn1 it would change the volume by +11.3 Å³, and has 6 Zn at 2.60 to 2.98 Å and 2 Ge at 2.68 Å. On La it would change the volume by +2.8 Å³, and has 6 Ge at 3.20 Å and 9 Zn at 3.21 to 3.41 Å.", "No site between the atoms was calculated. Each cell was relaxed again after the In had been pushed 0.3 Å off its place, so that no symmetry could hold it. That gained no more than 0.02 eV. A lower form may still have been missed. Zero-point motion and the entropy of vibrations are left out."]}, "run_times": {"this_property": ["Choice of a supercell: 2 s on 16 vCPUs (AMD EPYC).", "r²SCAN single point, 3 runs (11 atoms, 750 k-points): 47 to 55 s each on 4 vCPUs, summing to 2.5 min.", "r²SCAN single point, 4 runs (66 atoms, 5×5×5 k-mesh): 2.2 to 4.6 min each on 16 vCPUs (AMD EPYC), summing to 14 min.", "r²SCAN relaxation in a fixed cell, 12 runs (66 atoms, 3×3×3 k-mesh): from 48 s (4 steps) to 2.9 min (5 steps) on 16 vCPUs (AMD EPYC), summing to 20 min.", "Together these used 9.3 vCPU-hours.", "Its runs, timed or not, include those on the perfect crystal, but not any shared ones behind its elements' energies and its competing phases."]}}